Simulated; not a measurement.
{"formula": "Cs2NaScH6", "space_group": "Fm-3m", "property": "Bader charges", "method": {"name": "r²SCAN, with Bader's analysis of the density", "program": "our DFT code", "known_error": "In our tests on over 100 crystals, our DFT code's and VASP's mean charges of an element differed by 0.01 e in the median, and by about 0.3 e at most, in perchlorates, where our DFT code's match a calculation with all the electrons."}, "notes": ["A Bader charge is not an oxidation state: in a salt it's usually smaller, and in an alloy it also counts how the atoms share the space.", "Our own script averages the atoms' charges, and gives any maximum of the density on a bond between two like atoms of a non-metal or metalloid to those atoms.", "The remaining notes are on the crystal's structure and ground state.", "The gap in r²SCAN is typically 20 to 30% too narrow, by our tests."], "structure": {"cell": {"a": 9.003}, "sites": [["Cs", "8c", 0.25, 0.25, 0.25], ["Na", "4a", 0, 0, 0], ["Sc", "4b", 0.5, 0.5, 0.5], ["H", "24e", 0.2756, 0, 0]], "relaxed_in": "r²SCAN", "starting_structure": "a calculated one from the Open Quantum Materials Database"}, "values": {"mean_charges_e": {"Cs": 0.76, "Na": 0.86, "Sc": 1.9, "H": -0.71}, "mean_basin_volumes_Å3": {"Cs": 36.0, "Na": 10.8, "Sc": 11.0, "H": 14.8}}, "ground_state": {"method": "r²SCAN", "program": "our DFT code", "energy_above_hull_meV_per_atom": 21, "magnetic_order": "none"}, "run_times": {"this_property": ["Our DFT code, r²SCAN single point with Bader charges (10 atoms, 6×6×6 k-mesh): 7 s on 4 vCPUs (Intel Xeon)."]}}